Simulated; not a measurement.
{"material": "amorphous HfSiO₄", "defect": "Y in place of Hf", "method": "These results are calculated by density functional theory, in the hybrid HSE06 unless a key names another functional. The film is modelled by 6 periodic cells, with no surface, which were chosen from 8 for a low energy, a wide gap and few dangling bonds. First the learned potential PET-MAD-S 1.6 quenched them from the melt at about 70 K/ps, with springs to keep hot anions from pairing. r²SCAN then aged each by keeping whichever of over 100 local disturbances lowered it, and r²SCAN+rVV10 relaxed it to zero stress. Plain r²SCAN then relaxed its atoms once more. Each site is a random Hf atom of a cell. The film only relaxes about the defect, and isn't melted or annealed with it, so an impurity that was there during growth may be bonded otherwise. Our plane-wave PAW DFT code relaxed each charge at fixed volume and spin, first in r²SCAN (500 eV) from distorted starts and from the neighbouring charges' structures, and then in HSE06 (450 eV) from the best of those, at Γ. Spin–orbit coupling and zero-point motion are left out. Charged cells have Kumagai and Oba's correction, and vertical levels that of Gake et al., both in our own code, with the film's dielectric constants from perturbation theory in r²SCAN, at Γ in one to three of its cells.", "known_error": "In our tests, mostly on vacancies, H and main-group guests in oxides and nitrides, a site's thermodynamic level in HSE06 moved by 0.05 eV in VASP at the same structures (root mean square), by 0.2 in a cell four times as large, and by 0.2 with 60% more starts, which moved a mean of six sites by 0.1. Most hardly moved, and a few by 1 eV or more. Those starts moved HSE06's vertical levels by 0.4 eV, and formation energies in both HSE06 and r²SCAN by 0.2, apart from two sites in Si₃N₄. Where we compared them, HSE06's gaps of such cells lay from about 1.5 eV under measured ones (SiO₂ and AlN) to about 1 over (Nb₂O₅), so whether a level near an edge is in a real film's gap isn't settled.", "check_against_measurements": "In HSE06, eleven vertical levels in amorphous oxides were 0.9 eV from measured absorption, photoemission and detrapping energies (root mean square), which misses our bar of 0.6, though an absorption also has the attraction that these leave out. The error in a change was 1.2 eV, against 2.1 for predicting none. HSE06's thermodynamic levels in two silicate glasses failed against redox potentials in melts: under 80% of pairs were in order, and changes were worse than predicting none. A melt compensates each charge and these cells don't, and the errors follow the defect's charge, by about 1 eV for each unit.", "definitions": "A level is the Fermi level at which two relaxed charges are equal in energy, whatever barrier lies between them. A vertical level keeps the atoms of its first charge, and has no attraction between electron and hole. Each method's edges are its own highest filled and lowest empty levels of the same cell with nothing added. They can be tail states, and they and the film's own traps can lie on the miscoordinated atoms that a fast quench leaves. U is the level at which a charge gains an electron less that at which it loses one. It is given only at sites where every carrier is on or beside the defect, and the spin on the Y changes in both steps with no bond between anions made or broken, so its mean needn't be the difference of the mean levels. A carrier counts as spread if under about half of it lies in a sphere of 15 atoms' volume. So small a cell can't hold a shallow, hydrogen-like state. A state with no unpaired electron is spin-restricted. Each method has its own state of each charge, which is the lowest that it found, except that one with a spread carrier has to be 0.7 eV lower to count, and one with a carrier trapped elsewhere 0.5 eV. Charges that weren't tried can be lower, as the film itself can trap further carriers. A bond is any contact within 0.45 Å of the covalent radii's sum that no third atom bridges at over 80°. Formation energies have the Fermi level at the method's own valence edge, and exchange atoms with hcp Y and hcp Hf. They leave out what the glass itself gained, where undoing the defect shows a gain. If the Y held all the change, its formal valence would be the charge plus 4. An atom's spin or share is that in its Voronoi cell.", "charges_tried": ["0", "−1"], "site": "4 of 6", "place_angstrom": [5.71, 2.35, 0.66], "bonds_of_the_Hf_that_was_there_in_r2scan": "O at 1.96, O at 1.99, O at 2.00, O at 2.07, O at 2.18 Å", "the_host_cells_atoms_by_number_of_bonds_in_r2scan": {"Hf": {"5": 4, "6": 9, "7": 5}, "O": {"2": 37, "3": 33, "4": 2}, "Si": {"4": 18}}, "structure_before_relaxing_made_from_the_r2scan_host": {"lattice_angstrom": [[11.671, 0.136, -0.065], [0.136, 11.793, 0.113], [-0.066, 0.114, 11.023]], "positions_angstrom": {"Hf1": [11.41, 11.2, 8.56], "Hf2": [4.65, 9.94, 5.41], "Hf3": [6.62, 8.73, 2.95], "Hf4": [5.67, 0.86, 3.98], "Hf5": [9.27, 8.8, 1.05], "Hf6": [10.23, 3.2, 1.16], "Hf7": [3.83, 8.27, 1.97], "Hf8": [5.29, 6.45, 5.55], "Hf9": [5.61, 5.52, 9.22], "Hf10": [6.31, 8.98, 8.08], "Hf11": [10.28, 2.3, 8.36], "Hf12": [6.39, 11.01, 0.47], "Hf13": [8.24, 10.66, 5.15], "Hf14": [7.97, 11.83, 8.65], "Hf15": [9.15, 7.39, 5.7], "Hf16": [7.79, 4.68, 6.71], "Hf17": [9.25, 2.15, 4.93], "O18": [7.54, 10.64, 6.95], "O19": [0.67, 1.09, 8.43], "O20": [11.48, 3.58, 7.49], "O21": [1.17, 6.86, 9.68], "O22": [1.81, 2.32, 6.34], "O23": [0.93, 4.69, 5.54], "O24": [10.71, 7.82, 8.32], "O25": [3.38, 10.98, 4.02], "O26": [9.76, 3.53, 10.1], "O27": [8.96, 8.13, 10.3], "O28": [9.8, 1.26, 1.34], "O29": [9.29, 5.88, 3.7], "O30": [0.27, 10.84, 6.74], "O31": [4.72, 10.29, 7.57], "O32": [9.98, 5.2, 1.3], "O33": [6.14, 0.87, 2.03], "O34": [3.28, 0.73, 7.89], "O35": [2.2, 9.01, 2.75], "O36": [5.1, 0.8, 10.74], "O37": [0.75, 9.47, 9.25], "O38": [7.55, 3.04, 0.27], "O39": [1.28, 7.79, 7.23], "O40": [2.63, 3.85, 2.88], "O41": [7.49, 4.55, 8.91], "O42": [5.82, 8.44, 6.19], "O43": [0.48, 3.04, 1.47], "O44": [7.77, 3.82, 4.8], "O45": [8.24, 8.19, 7.69], "O46": [6.71, 10.28, 9.63], "O47": [8.19, 11.91, 10.83], "O48": [2.85, 3.02, 0.34], "O49": [10.01, 11.86, 4.85], "O50": [3.21, 7.4, 0.32], "O51": [4.95, 3.49, 9.88], "O52": [6.02, 0.78, 8.04], "O53": [11.15, 2.63, 5.03], "O54": [9.58, 10.19, 8.83], "O55": [1.72, 5.28, 0.78], "O56": [2.62, 9.2, 5.48], "O57": [9.0, 2.96, 6.75], "O58": [11.02, 7.04, 5.2], "O59": [4.76, 8.36, 3.94], "O60": [8.16, 2.05, 8.95], "O61": [5.77, 5.23, 7.15], "O62": [3.35, 5.34, 9.81], "O63": [4.64, 2.51, 4.15], "O64": [10.49, 0.72, 9.95], "O65": [5.55, 7.44, 8.97], "O66": [5.17, 9.63, 1.46], "O67": [9.67, 0.57, 7.51], "O68": [6.45, 5.68, 0.0], "O69": [5.45, 6.95, 2.13], "O70": [7.2, 4.95, 2.42], "O71": [1.85, 6.92, 4.72], "O72": [10.32, 10.45, 0.78], "O73": [4.59, 5.15, 4.21], "O74": [0.56, 10.4, 4.23], "O75": [7.75, 9.99, 1.79], "O76": [9.26, 3.27, 3.03], "O77": [0.17, 5.55, 3.18], "O78": [9.28, 5.81, 6.89], "O79": [6.27, 10.54, 4.17], "O80": [7.31, 6.32, 5.37], "O81": [7.77, 7.42, 1.72], "O82": [2.49, 3.04, 8.75], "O83": [10.49, 7.73, 2.14], "O84": [10.0, 9.55, 5.61], "O85": [8.04, 8.71, 4.37], "O86": [7.51, 0.94, 4.7], "O87": [4.97, 3.69, 1.9], "O88": [4.8, 0.22, 5.76], "O89": [3.67, 6.99, 6.59], "Si90": [9.37, 8.56, 8.81], "Si91": [6.72, 6.18, 1.47], "Si92": [3.33, 3.66, 9.94], "Si93": [0.61, 7.98, 8.66], "Si94": [10.43, 6.18, 2.49], "Si95": [9.82, 11.92, 0.34], "Si96": [11.12, 10.73, 5.34], "Si97": [4.7, 0.16, 7.4], "Si98": [4.22, 3.85, 3.33], "Si99": [2.11, 9.98, 4.02], "Si100": [0.49, 3.26, 6.1], "Si101": [2.05, 1.76, 7.84], "Si102": [0.53, 5.99, 4.7], "Si103": [2.3, 6.34, 10.68], "Si104": [8.12, 3.38, 9.85], "Si105": [1.89, 3.8, 1.45], "Si106": [8.33, 4.56, 3.47], "Si107": [2.34, 7.66, 6.06], "Y108": [5.71, 2.35, 0.66]}}, "gap_in_hse06_ev": 5.93, "gap_in_r2scan_ev": 4.77, "levels": [{"charges": "0/−1", "above_valence_edge_in_hse06_ev": 1.67, "below_conduction_edge_in_hse06_ev": 4.27, "above_valence_edge_in_r2scan_ev": 0.89, "notes_on_hse06": ["Here the spin changes on the atoms beside the Y, and hardly on the Y itself."]}], "vertical_levels": [{"from_charge": "0", "to_charge": "−1", "above_valence_edge_in_hse06_ev": 3.53, "below_conduction_edge_in_hse06_ev": 2.4}, {"from_charge": "−1", "to_charge": "0", "above_valence_edge_in_hse06_ev": 0.1, "below_conduction_edge_in_hse06_ev": 5.84}], "states_in_hse06": [{"charge": "0", "unpaired_electrons": 1, "carriers": "on or beside the defect", "lowest_of_the_charges_tried_at_fermi_levels": "below 1.67 eV", "formation_energy_in_r2scan_ev": 1.54, "bonds_of_the_added_Y": "O at 2.17, O at 2.27, O at 2.29, O at 2.30, O at 2.32, O at 2.46, O at 2.78 Å", "atoms_with_most_spin": [{"atom": "O36", "spin": 0.82, "from_the_added_atom_angstrom": 2.3, "bonds": "Hf at 2.06, Y at 2.27 Å"}, {"atom": "O33", "spin": 0.17, "from_the_added_atom_angstrom": 2.3, "bonds": "Hf at 2.02, Hf at 2.14, Y at 2.29 Å"}], "unpaired_electrons_tried_in_either_method": [1], "starts": {"HSE06": 4, "r²SCAN": 9}, "largest_force_ev_per_angstrom": 0.026, "relaxed_positions_of_atoms_that_moved_over_0.15_angstrom": {"Hf5": [9.14, 8.6, 1.02], "Hf8": [5.29, 6.4, 5.74], "O25": [3.27, 11.1, 4.08], "O27": [8.83, 8.07, 10.22], "O31": [4.74, 10.4, 7.44], "O33": [6.07, 0.62, 1.89], "O35": [2.14, 9.15, 2.69], "O36": [5.04, 0.87, 10.88], "O38": [7.77, 3.1, 0.38], "O48": [3.01, 3.05, 0.42], "O59": [4.64, 8.59, 3.84], "O63": [4.99, 2.68, 3.28], "O69": [5.31, 7.03, 2.26], "O72": [10.21, 10.27, 0.77], "O73": [4.59, 5.13, 4.38], "O81": [7.59, 7.28, 1.8], "O87": [4.93, 4.68, 1.72], "O88": [4.81, 0.43, 5.67], "Si91": [6.39, 5.97, 1.6], "Si98": [4.28, 4.18, 3.14], "Y108": [5.72, 2.67, 0.93]}}, {"charge": "−1", "unpaired_electrons": 0, "lowest_of_the_charges_tried_at_fermi_levels": "above 1.67 eV", "formation_energy_in_r2scan_ev": 2.43, "correction_included_in_hse06_ev": 0.21, "bonds_of_the_added_Y": "O at 2.13, O at 2.21, O at 2.26, O at 2.37, O at 2.45, O at 2.50, O at 2.73 Å", "unpaired_electrons_tried_in_either_method": [0], "starts": {"HSE06": 1, "r²SCAN": 7}, "largest_force_ev_per_angstrom": 0.036, "relaxed_positions_of_atoms_that_moved_over_0.15_angstrom": {"Hf2": [4.59, 10.05, 5.31], "Hf4": [5.79, 0.92, 3.89], "Hf5": [9.11, 8.62, 1.02], "Hf8": [5.31, 6.4, 5.74], "O25": [3.22, 11.05, 4.07], "O27": [8.82, 8.07, 10.21], "O28": [9.87, 1.13, 1.36], "O31": [4.75, 10.42, 7.43], "O33": [6.28, 0.64, 2.02], "O38": [7.71, 3.09, 0.39], "O40": [2.71, 3.97, 2.83], "O48": [3.02, 3.07, 0.42], "O52": [6.06, 0.88, 7.91], "O59": [4.65, 8.61, 3.83], "O63": [4.97, 2.67, 3.27], "O69": [5.31, 7.04, 2.22], "O72": [10.22, 10.28, 0.75], "O73": [4.63, 5.13, 4.36], "O81": [7.59, 7.28, 1.81], "O87": [4.98, 4.68, 1.7], "O88": [4.75, 0.43, 5.64], "Si91": [6.37, 5.95, 1.6], "Si97": [4.73, 0.28, 7.28], "Si98": [4.32, 4.18, 3.11], "Y108": [5.64, 2.47, 0.87]}}]}